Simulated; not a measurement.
{"formula": "Na2CaCdF6", "space_group": "P2_1/c", "property": "refractive index and optical absorption", "method": {"name": "r²SCAN by independent particles, moved to HSE06's gap, without excitons, local fields, phonons or spin–orbit coupling", "program": "dft", "known_error": "In our tests on 54 crystals with direct gaps over 1.2 eV, it missed the refractive index measured below the gap by 3% on average, while Abbe numbers were about a quarter too high, and absorption near the edge was often only half the measured."}, "notes": ["The onsets rest on HSE06's gap, which is too narrow in such halides, and leave out excitons, which lower a real edge and so take back part of that error. In our tests on five, that gap lay from 1.5 eV under the measured edge of absorption to 0.3 above it.", "The remaining notes are on the crystal's structure and ground state.", "The gap of a halide in r²SCAN is typically 25 to 35% too narrow, by our tests."], "values": {"refractive_index_at_long_wavelengths": 1.43, "electronic_permittivity": 2.03, "refractive_index_at_589_nm": 1.43, "birefringence_at_long_wavelengths": 0.005, "birefringence_at_589_nm": 0.005, "abbe_number": 84, "onset_of_direct_absorption_at_1_per_μm_eV": 7.54, "onset_above_band_gap_eV": 0.57, "onset_of_direct_absorption_at_10_per_μm_eV": 8.03, "direct_absorption_at_589_nm_per_μm": 0, "efficiency_of_an_ideal_solar_cell_0.5_μm_thick_by_direct_absorption_percent": 0.0}, "structure": {"cell": {"a": 5.718, "b": 5.945, "c": 10.034, "beta": 124.42}, "sites": [["Na", "4e", 0.2623, 0.0557, 0.7517], ["Ca", "2a", 0, 0, 0], ["Cd", "2d", 0.5, 0, 0.5], ["F", "4e", 0.1138, 0.0803, 0.2505], ["F", "4e", 0.2546, 0.6841, 0.0738], ["F", "4e", 0.3931, 0.1843, 0.0708]], "relaxed_in": "r²SCAN", "starting_structure": "a calculated one from the Alexandria database"}, "ground_state": {"method": "r²SCAN", "program": "dft", "energy_above_hull_meV_per_atom": 49, "magnetic_order": "none"}, "notes_on_the_results": {"notes": ["Every transition is moved up by 1.39 eV, which makes the least direct gap 7.14 eV, as in HSE06. The band gap in HSE06 is 6.96 eV, and without phonons nothing is absorbed between the two.", "The transition across r²SCAN's least direct gap, at Γ, is forbidden or nearly so: its Kane energy 2|p|²/m is under 0.01 eV. The first transition at that point whose mean Kane energy is 1 eV or more lies 0.49 eV higher.", "Direct absorption that is under 1 per μm, but can still matter in a thick piece, begins at the least direct gap of 7.14 eV.", "The polarisations' onsets lie close together: their spread, from where one reaches 1 per μm to where all do, is 0.08 eV.", "Up to 14 eV, the mean ε₂, smoothed by 0.1 eV, has peaks of 1.1 at 9.6 eV, 1.1 at 10.8 eV and 2.1 at 12.4 eV."]}, "run_times": {"this_property": ["HSE06 single point with band energies (20 atoms, 24 k-points, bands at 6 k-points): 29 s on 16 vCPUs (Intel Xeon).", "r²SCAN single point with independent-particle optics (20 atoms, 75 k-points, 165 bands, k·p interpolation between the k-points): 96 s on 4 vCPUs (Intel Xeon).", "r²SCAN single point with independent-particle optics (20 atoms, 75 k-points, 1 k-point for the optics, 52 empty bands): 28 s on 4 vCPUs (Intel Xeon).", "Together these used 16 vCPU-minutes."]}}